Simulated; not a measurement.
{"formula": "CuZnTe2", "space_group": "R3m", "property": "relaxed structure and formation energy", "method": {"name": "r²SCAN+rVV10", "program": "dft"}, "notes": ["A learned potential took the relaxation's first steps, and DFT finished it. No distortion of lower symmetry was looked for, except any that an order of spins or orbitals brings, so the crystal may be unstable against one.", "The values with spin–orbit coupling rest on a further run, with no atom moved. All the others leave it out.", "The hull is built from a list of measured and predicted phases of these elements, in the same method. Most of those were relaxed by a learned potential and then loosely by DFT, which in a few left the potential's cell as it was.", "In our tests the cohesive energies of 22 transition metals missed by 0.4 eV per atom on average, and a compound carries its elements' errors in proportion.", "The states at the Fermi level are averaged over about 0.1 eV.", "A label such as Te1 counts that element's sites, in the structure's order.", "The formation energy is relative to fcc Cu, hcp Zn and trigonal Te.", "Our list of phases has no other structure of this formula, so none was compared."], "structure": {"cell": {"a": 4.186, "c": 20.709}, "sites": [["Cu", "3a", 0, 0, 0], ["Zn", "3a", 0, 0, 0.497], ["Te", "3a", 0, 0, 0.371], ["Te", "3a", 0, 0, 0.8767]], "relaxed_in": "r²SCAN+rVV10", "before_relaxation": {"source": "a calculated one from the Alexandria database", "space_group": "R3m", "cell": {"a": 4.263, "c": 20.933}, "sites": [["Cu", "3a", 0, 0, 0], ["Zn", "3a", 0, 0, 0.4966], ["Te", "3a", 0, 0, 0.3701], ["Te", "3a", 0, 0, 0.8764]]}}, "values": {"formation_energy_eV_per_atom": -0.258, "energy_above_hull_meV_per_atom": 44, "cohesive_energy_eV_per_atom": 2.96, "band_gap_eV": 0.0, "states_at_fermi_level_per_eV_per_atom": 0.45, "unenhanced_sommerfeld_coefficient_mJ_per_K2_per_mol_of_atoms": 1.05, "density_g_per_cm3": 6.09, "volume_Å3_per_atom": 26.18, "magnetic_order": "none", "formation_energy_with_spin_orbit_eV_per_atom": -0.255, "band_gap_with_spin_orbit_eV": 0.0, "states_at_fermi_level_with_spin_orbit_per_eV_per_atom": 0.47, "dimensions_of_bonding": 3, "is_polar": true, "nearest_neighbours_Å": {"Cu–Te": 2.54, "Zn–Te": 2.6}, "neighbours": {"Cu": "4 Te (3 at 2.54 and 1 at 2.55 Å) [CuTe₄ tetrahedron]", "Zn": "4 Te (3 at 2.60 and 1 at 2.61 Å) [ZnTe₄ tetrahedron]", "Te1": "3 Cu at 2.54 Å and 1 Zn at 2.61 Å", "Te2": "1 Cu at 2.55 Å and 3 Zn at 2.60 Å"}, "lowest_mixture_of_other_formulas": [{"formula": "CuTe", "space_group": "Pmmn", "share_of_atoms": 0.5, "formation_energy_eV_per_atom": -0.069, "structure_is_from": "the Materials Project"}, {"formula": "ZnTe", "space_group": "F-43m", "share_of_atoms": 0.5, "formation_energy_eV_per_atom": -0.534, "structure_is_from": "the Materials Project"}], "energy_above_that_mixture_meV_per_atom": 44}, "notes_on_the_results": {"notes": ["Through its 4 Te, Cu shares corners with 6 Cu (Cu–Te–Cu 111°) and 6 Zn. Through its 4 Te, Zn shares corners with 6 Cu and 6 Zn (Zn–Te–Zn 107°).", "No lower state came from starting with parallel or opposed spins."], "on_the_method": {"known_error": "On compounds with a large volume per atom in our tests, it missed measured formation enthalpies by 0.06 eV per atom and volumes by 1.7% on average. Its competing phases and elements may have used any of our builds. Put on one zero, their energies agreed within 0.13 meV per atom in nine of ten, but about one magnetic run in fifty ended in another state."}}, "run_times": {"relaxation_and_ground_state": ["The learned potential PET-MAD, first guess at the structure, which DFT may not use (4 atoms): 14 s on 4 vCPUs (AMD EPYC).", "r²SCAN+rVV10 single point, 7 runs: from 8 s (4 atoms, 338 k-points, light settings) to 15 s (8 atoms, 169 k-points, spin-polarised, light settings) on 4 vCPUs (AMD EPYC), summing to 82 s.", "r²SCAN+rVV10 single point, 2 runs (8 atoms, 196 k-points, spin-polarised, light settings): 9 s each on 16 vCPUs (AMD EPYC).", "r²SCAN+rVV10 relaxation (4 atoms, 392 k-points, 5 steps): 18 s on 4 vCPUs (AMD EPYC).", "r²SCAN+rVV10 relaxation (4 atoms, 2,048 k-points, 5 steps): 25 s on 16 vCPUs (AMD EPYC).", "r²SCAN+rVV10 single point with band energies (4 atoms, 500 k-points, bands at 213 k-points): 19 s on 4 vCPUs (AMD EPYC).", "r²SCAN+rVV10 single point with density of states (4 atoms, 1,372 k-points): 25 s on 4 vCPUs (AMD EPYC).", "r²SCAN+rVV10+SOC single point with density of states (4 atoms, 1,372 k-points): 21 s on 16 vCPUs (AMD EPYC).", "Together these used 28 vCPU-minutes."]}}